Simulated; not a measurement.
{"series": "Capture at the levels of Pb_Al in α-Al₂O₃", "what_changes": "the charge", "about": "These values are gathered from the members' own records, and the series may have further members that aren't given here. A pair of members is compared in the methods that have both. The methods disagree on it if two put it in opposite orders, each by more than any stated margin, and it's otherwise too close to tell if one is within that margin. Signs are counted likewise. A percentage is null where the mean size is within the margin. Agreement between methods doesn't show that they're right.", "quantities": [{"quantity": "the level above the valence band, in eV", "methods_and_checks": ["DFT, in supercells of 120 to 224 sites, with the screened hybrid HSE06, r²SCAN with 1/ε∞ of exact exchange (DD-r²SCAN), the middle-range hybrid HISS and plain r²SCAN. Each has its own band edges and its own curves, along the line between the two charges' minima. A small v is a vacancy. HSE06's levels passed their lab check, missing 55 measured ones, mostly in Si, Ge and GaN, by 0.13 eV on average (10% of the gap), while HISS's and r²SCAN's failed it. HSE06's differences within a host missed by 0.14 eV, nearly their own mean size, its only three in oxides were about 0.4 eV too shallow, and no gate oxide or silicon nitride was checked."], "members": [{"member": "(+1/0)", "HSE06": 4.16, "DD-r²SCAN": 5.23, "HISS": 4.88, "r²SCAN": 3.29}, {"member": "(0/-1)", "HSE06": 4.31, "DD-r²SCAN": 5.37, "HISS": 4.93, "r²SCAN": 3.55}], "agreement": {"margin": 0.03, "all methods": {"on_each_member's_sign": {"agree": 2, "disagree": 0}, "on_each_pair's_order": {"disagree": 0}}, "DD-r²SCAN against HSE06": {"on_each_member's_sign": {"agree": 2, "disagree": 0}, "on_each_pair's_order": {"disagree": 0}, "mean_absolute_difference_as_percent_of_the_mean_size": 25.1, "mean_absolute_difference_in_changes_between_members_as_percent_of_their_mean_size": 6.7}, "HISS against HSE06": {"on_each_member's_sign": {"agree": 2, "disagree": 0}, "on_each_pair's_order": {"disagree": 0}, "mean_difference": 0.67, "mean_absolute_difference_as_percent_of_the_mean_size": 15.8, "mean_absolute_difference_in_changes_between_members_as_percent_of_their_mean_size": 66.7}, "r²SCAN against HSE06": {"on_each_member's_sign": {"agree": 2, "disagree": 0}, "on_each_pair's_order": {"disagree": 0}, "mean_difference": -0.815, "mean_absolute_difference_as_percent_of_the_mean_size": 19.2, "mean_absolute_difference_in_changes_between_members_as_percent_of_their_mean_size": 73.3}}}, {"quantity": "the mean of the two charges' relaxation energies, in eV", "methods_and_checks": ["DFT, in supercells of 120 to 224 sites, with the screened hybrid HSE06, r²SCAN with 1/ε∞ of exact exchange (DD-r²SCAN), the middle-range hybrid HISS and plain r²SCAN. Each has its own band edges and its own curves, along the line between the two charges' minima. A small v is a vacancy. These missed their lab check: 20 in HSE06, mostly in GaN, were too large by 0.17 eV on average (53% of their mean), as an offset and not a factor, though changes within a host were good to 28%."], "members": [{"member": "(+1/0)", "HSE06": 1.52, "DD-r²SCAN": 1.65, "HISS": 1.67, "r²SCAN": 1.43}, {"member": "(0/-1)", "HSE06": 1.31, "DD-r²SCAN": 1.4, "HISS": 1.43, "r²SCAN": 1.23}], "agreement": {"margin": 0.03, "all methods": {"on_each_member's_sign": {"agree": 2, "disagree": 0}, "on_each_pair's_order": {"disagree": 0}}, "DD-r²SCAN against HSE06": {"on_each_member's_sign": {"agree": 2, "disagree": 0}, "on_each_pair's_order": {"disagree": 0}, "mean_difference": 0.11, "mean_absolute_difference_as_percent_of_the_mean_size": 7.8, "mean_absolute_difference_in_changes_between_members_as_percent_of_their_mean_size": 19.0}, "HISS against HSE06": {"on_each_member's_sign": {"agree": 2, "disagree": 0}, "on_each_pair's_order": {"disagree": 0}, "mean_difference": 0.135, "mean_absolute_difference_as_percent_of_the_mean_size": 9.5, "mean_absolute_difference_in_changes_between_members_as_percent_of_their_mean_size": 14.3}, "r²SCAN against HSE06": {"on_each_member's_sign": {"agree": 2, "disagree": 0}, "on_each_pair's_order": {"disagree": 0}, "mean_difference": -0.085, "mean_absolute_difference_as_percent_of_the_mean_size": 6.0, "mean_absolute_difference_in_changes_between_members_as_percent_of_their_mean_size": 4.8}}}, {"quantity": "the classical barrier to capturing an electron, in eV, where the level is in the gap and the curves give one under 2.5", "methods_and_checks": ["DFT, in supercells of 120 to 224 sites, with the screened hybrid HSE06, r²SCAN with 1/ε∞ of exact exchange (DD-r²SCAN), the middle-range hybrid HISS and plain r²SCAN. Each has its own band edges and its own curves, along the line between the two charges' minima. A small v is a vacancy. These missed their lab check: half of 16 in HSE06 were 0.12 to 2.3 eV where the measured activation energy is under 0.09, so a high one doesn't show that the real capture is slow."], "members": [{"member": "(+1/0)"}, {"member": "(0/-1)"}]}, {"quantity": "the classical barrier to capturing a hole, in eV, where the level is in the gap and the curves give one under 2.5", "methods_and_checks": ["DFT, in supercells of 120 to 224 sites, with the screened hybrid HSE06, r²SCAN with 1/ε∞ of exact exchange (DD-r²SCAN), the middle-range hybrid HISS and plain r²SCAN. Each has its own band edges and its own curves, along the line between the two charges' minima. A small v is a vacancy. These missed their lab check: half of 16 in HSE06 were 0.12 to 2.3 eV where the measured activation energy is under 0.09, so a high one doesn't show that the real capture is slow."], "members": [{"member": "(+1/0)"}, {"member": "(0/-1)"}]}]}